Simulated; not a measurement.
{"series": "Monolayers with Pt on the site of a cation", "what_changes": "the host", "about": "These values are gathered from the members' own records, and the series may have further members that aren't given here. A pair of members is compared in the methods that have both. The methods disagree on it if two put it in opposite orders, each by more than any stated margin, and it's otherwise too close to tell if one is within that margin. Signs are counted likewise. A percentage is null where the mean size is within the margin. Agreement between methods doesn't show that they're right.", "quantities": [{"quantity": "the neutral defect's formation energy, with every element from its own phase, in eV", "methods_and_checks": ["Plane-wave DFT, of single defects or pairs in free-standing monolayers, in cells of 72 to 252 sites at Γ, with no spin–orbit coupling. Each charge's lowest shape and spin was searched for, and charged cells are corrected to a lone defect. HSE06, r²SCAN+rVV10 and rev-vdW-DF2 are relaxed on their own lattices. The screened hybrid, whose exact exchange follows the sheet's screening, is a single point on HSE06's structure. X_Y is X on a site of Y, v a vacancy, ad an adatom and i an interstitial. The levels missed their lab check, by about 15% of the gap against 12 that were measured on substrates, and ordered those no better than chance. HSE06's type of doping was right in 24 of 26 cases. No formation energy was checked against a measurement."], "members": [{"member": "Pt_Mo in MoS₂", "note": "Its reservoir is a metal that HSE06 suits poorly.", "HSE06": 5.09, "r²SCAN+rVV10": 4.97, "rev-vdW-DF2": 4.87}, {"member": "Pt_W in WSe₂", "note": "Its reservoir is a metal that HSE06 suits poorly.", "HSE06": 3.58, "r²SCAN+rVV10": 3.53, "rev-vdW-DF2": 3.46}, {"member": "Pt_Mo in MoSe₂", "note": "Its reservoir is a metal that HSE06 suits poorly.", "HSE06": 3.88, "r²SCAN+rVV10": 3.86, "rev-vdW-DF2": 3.8}, {"member": "Pt_Mo in MoTe₂", "note": "Its reservoir is a metal that HSE06 suits poorly. At the charge 0, r²SCAN+rVV10 has another shape or spin than HSE06, and rev-vdW-DF2 starts from that.", "HSE06": 1.7, "r²SCAN+rVV10": 2.02, "rev-vdW-DF2": 2.14}, {"member": "Pt_B in h-BN", "note": "Its reservoir is a metal that HSE06 suits poorly. The defect bends or strains the whole cell, so its energies depend on the cell's size, and a substrate would change them.", "HSE06": 8.7, "r²SCAN+rVV10": 9.01, "rev-vdW-DF2": 8.67}, {"member": "Pt_In in InSe", "note": "Its reservoir is a metal that HSE06 suits poorly.", "HSE06": 2.0, "r²SCAN+rVV10": 2.36, "rev-vdW-DF2": 2.08}, {"member": "Pt_Hf in HfS₂", "note": "Its reservoir is a metal that HSE06 suits poorly.", "HSE06": 4.66, "r²SCAN+rVV10": 4.91, "rev-vdW-DF2": 4.45}, {"member": "Pt_Zr in ZrS₂", "note": "Its reservoir is a metal that HSE06 suits poorly.", "HSE06": 4.79, "r²SCAN+rVV10": 5.07, "rev-vdW-DF2": 4.6}, {"member": "Pt_Hf in HfSe₂", "note": "Its reservoir is a metal that HSE06 suits poorly.", "HSE06": 3.77, "r²SCAN+rVV10": 4.03, "rev-vdW-DF2": 3.55}, {"member": "Pt_Zr in ZrSe₂", "note": "Its reservoir is a metal that HSE06 suits poorly.", "HSE06": 3.97, "r²SCAN+rVV10": 4.27, "rev-vdW-DF2": 3.77}, {"member": "Pt_Sn in SnS₂", "note": "Its reservoir is a metal that HSE06 suits poorly.", "HSE06": -0.4, "r²SCAN+rVV10": -0.06, "rev-vdW-DF2": -0.28}, {"member": "Pt_Pd in PdSe₂", "note": "Its reservoir is a metal that HSE06 suits poorly.", "HSE06": -0.05, "r²SCAN+rVV10": -0.03, "rev-vdW-DF2": -0.01}, {"member": "Pt_Pd in PdS₂", "note": "Its reservoir is a metal that HSE06 suits poorly.", "HSE06": -0.15, "r²SCAN+rVV10": -0.12, "rev-vdW-DF2": -0.09}], "agreement": {"margin": 0.1, "all methods": {"on_each_member's_sign": {"agree": 10, "disagree": 0, "too_close_to_tell": 3}, "on_each_pair's_order": {"agree": 69, "disagree": 1, "too_close_to_tell": 8}}, "r²SCAN+rVV10 against HSE06": {"on_each_member's_sign": {"agree": 11, "disagree": 0, "too_close_to_tell": 2}, "on_each_pair's_order": {"agree": 71, "disagree": 1, "too_close_to_tell": 6}, "mean_difference": 0.175, "mean_absolute_difference_as_percent_of_the_mean_size": 6.2, "mean_absolute_difference_in_changes_between_members_as_percent_of_their_mean_size": 6.7}, "rev-vdW-DF2 against HSE06": {"on_each_member's_sign": {"agree": 11, "disagree": 0, "too_close_to_tell": 2}, "on_each_pair's_order": {"agree": 74, "disagree": 0, "too_close_to_tell": 4}, "mean_difference": -0.0408, "mean_absolute_difference_as_percent_of_the_mean_size": 4.7, "mean_absolute_difference_in_changes_between_members_as_percent_of_their_mean_size": 7.2}}}, {"quantity": "the (+1/0) level, in eV above the middle of each method's own gap", "methods_and_checks": ["Plane-wave DFT, of single defects or pairs in free-standing monolayers, in cells of 72 to 252 sites at Γ, with no spin–orbit coupling. Each charge's lowest shape and spin was searched for, and charged cells are corrected to a lone defect. HSE06, r²SCAN+rVV10 and rev-vdW-DF2 are relaxed on their own lattices. The screened hybrid, whose exact exchange follows the sheet's screening, is a single point on HSE06's structure. X_Y is X on a site of Y, v a vacancy, ad an adatom and i an interstitial. The levels missed their lab check, by about 15% of the gap against 12 that were measured on substrates, and ordered those no better than chance. HSE06's type of doping was right in 24 of 26 cases. No formation energy was checked against a measurement."], "members": [{"member": "Pt_Mo in MoS₂", "note": "HSE06's gap is 2.22 eV.", "HSE06": -0.54, "screened hybrid": -0.53, "r²SCAN+rVV10": -0.56, "rev-vdW-DF2": -0.58}, {"member": "Pt_W in WSe₂", "note": "HSE06's gap is 2.08 eV.", "HSE06": -0.71, "screened hybrid": -0.69, "r²SCAN+rVV10": -0.68, "rev-vdW-DF2": -0.69}, {"member": "Pt_Mo in MoSe₂", "note": "HSE06's gap is 1.98 eV. At the charge +1, r²SCAN+rVV10 has another shape or spin than HSE06, and rev-vdW-DF2 starts from that.", "HSE06": -0.61, "screened hybrid": -0.61, "r²SCAN+rVV10": -0.59, "rev-vdW-DF2": -0.58}, {"member": "Pt_Mo in MoTe₂", "note": "HSE06's gap is 1.57 eV. At the charge +1, r²SCAN+rVV10 has another shape or spin than HSE06, and rev-vdW-DF2 starts from that. At the charge 0, r²SCAN+rVV10 has another shape or spin than HSE06, and rev-vdW-DF2 starts from that.", "HSE06": -0.5, "screened hybrid": -0.4, "r²SCAN+rVV10": -0.36, "rev-vdW-DF2": -0.35}, {"member": "Pt_B in h-BN", "note": "HSE06's gap is 5.67 eV.", "HSE06": -2.0, "screened hybrid": -1.88, "r²SCAN+rVV10": -2.13, "rev-vdW-DF2": -1.89}, {"member": "Pt_In in InSe", "note": "HSE06's gap is 2.27 eV.", "HSE06": -1.04, "screened hybrid": -1.11, "r²SCAN+rVV10": -1.04, "rev-vdW-DF2": -0.73}, {"member": "Pt_Hf in HfS₂", "note": "No such level was found in or near the gap."}, {"member": "Pt_Zr in ZrS₂", "note": "No such level was found in or near the gap, though a (+2/0) level was."}, {"member": "Pt_Hf in HfSe₂", "note": "No such level was found in or near the gap."}, {"member": "Pt_Zr in ZrSe₂", "note": "No such level was found in or near the gap."}, {"member": "Pt_Sn in SnS₂", "note": "No such level was found in or near the gap."}, {"member": "Pt_Pd in PdSe₂", "note": "No such level was found in or near the gap."}, {"member": "Pt_Pd in PdS₂", "note": "No such level was found in or near the gap."}], "agreement": {"margin": 0.1, "all methods": {"on_each_member's_sign": {"agree": 6, "disagree": 0}, "on_each_pair's_order": {"agree": 11, "disagree": 0, "too_close_to_tell": 4}}, "screened hybrid against HSE06": {"on_each_member's_sign": {"agree": 6, "disagree": 0}, "on_each_pair's_order": {"agree": 12, "disagree": 0, "too_close_to_tell": 3}, "mean_difference": 0.03, "mean_absolute_difference_as_percent_of_the_mean_size": 5.9, "mean_absolute_difference_in_changes_between_members_as_percent_of_their_mean_size": 13.8}, "r²SCAN+rVV10 against HSE06": {"on_each_member's_sign": {"agree": 6, "disagree": 0}, "on_each_pair's_order": {"agree": 12, "disagree": 0, "too_close_to_tell": 3}, "mean_difference": 0.00667, "mean_absolute_difference_as_percent_of_the_mean_size": 6.3, "mean_absolute_difference_in_changes_between_members_as_percent_of_their_mean_size": 16.7}, "rev-vdW-DF2 against HSE06": {"on_each_member's_sign": {"agree": 6, "disagree": 0}, "on_each_pair's_order": {"agree": 11, "disagree": 0, "too_close_to_tell": 4}, "mean_difference": 0.0967, "mean_absolute_difference_as_percent_of_the_mean_size": 12.2, "mean_absolute_difference_in_changes_between_members_as_percent_of_their_mean_size": 24.4}}}, {"quantity": "the (0/-1) level, in eV above the middle of each method's own gap", "methods_and_checks": ["Plane-wave DFT, of single defects or pairs in free-standing monolayers, in cells of 72 to 252 sites at Γ, with no spin–orbit coupling. Each charge's lowest shape and spin was searched for, and charged cells are corrected to a lone defect. HSE06, r²SCAN+rVV10 and rev-vdW-DF2 are relaxed on their own lattices. The screened hybrid, whose exact exchange follows the sheet's screening, is a single point on HSE06's structure. X_Y is X on a site of Y, v a vacancy, ad an adatom and i an interstitial. The levels missed their lab check, by about 15% of the gap against 12 that were measured on substrates, and ordered those no better than chance. HSE06's type of doping was right in 24 of 26 cases. No formation energy was checked against a measurement."], "members": [{"member": "Pt_Mo in MoS₂", "note": "HSE06's gap is 2.22 eV.", "HSE06": 0.51, "screened hybrid": 0.54, "r²SCAN+rVV10": 0.49, "rev-vdW-DF2": 0.48}, {"member": "Pt_W in WSe₂", "note": "HSE06's gap is 2.08 eV.", "HSE06": 0.33, "screened hybrid": 0.35, "r²SCAN+rVV10": 0.34, "rev-vdW-DF2": 0.29}, {"member": "Pt_Mo in MoSe₂", "note": "HSE06's gap is 1.98 eV.", "HSE06": 0.35, "screened hybrid": 0.4, "r²SCAN+rVV10": 0.38, "rev-vdW-DF2": 0.31}, {"member": "Pt_Mo in MoTe₂", "note": "HSE06's gap is 1.57 eV. At the charge 0, r²SCAN+rVV10 has another shape or spin than HSE06, and rev-vdW-DF2 starts from that.", "HSE06": 0.3, "screened hybrid": 0.32, "r²SCAN+rVV10": 0.27, "rev-vdW-DF2": 0.16}, {"member": "Pt_B in h-BN", "note": "HSE06's gap is 5.67 eV.", "HSE06": 0.87, "screened hybrid": 0.99, "r²SCAN+rVV10": 0.65, "rev-vdW-DF2": 0.87}, {"member": "Pt_In in InSe", "note": "HSE06's gap is 2.27 eV.", "HSE06": 0.44, "screened hybrid": 0.46, "r²SCAN+rVV10": 0.43, "rev-vdW-DF2": 0.51}, {"member": "Pt_Hf in HfS₂", "note": "HSE06's gap is 2.18 eV.", "HSE06": 0.99, "screened hybrid": 0.92, "r²SCAN+rVV10": 0.9, "rev-vdW-DF2": 0.85}, {"member": "Pt_Zr in ZrS₂", "note": "HSE06's gap is 2.05 eV. In HSE06 the charge -1 is never the lowest (negative U).", "HSE06": 1.03, "screened hybrid": 0.96, "r²SCAN+rVV10": 0.95}, {"member": "Pt_Hf in HfSe₂", "note": "HSE06's gap is 1.36 eV.", "HSE06": 0.73, "screened hybrid": 0.67, "r²SCAN+rVV10": 0.66}, {"member": "Pt_Zr in ZrSe₂", "note": "HSE06's gap is 1.21 eV. In HSE06 the charge -1 is never the lowest (negative U).", "HSE06": 0.75, "screened hybrid": 0.7}, {"member": "Pt_Sn in SnS₂", "note": "HSE06's gap is 2.52 eV.", "HSE06": 1.76, "screened hybrid": 1.73}, {"member": "Pt_Pd in PdSe₂", "note": "No such level was found in or near the gap."}, {"member": "Pt_Pd in PdS₂", "note": "No such level was found in or near the gap."}], "agreement": {"margin": 0.1, "all methods": {"on_each_member's_sign": {"agree": 11, "disagree": 0}, "on_each_pair's_order": {"agree": 44, "disagree": 0, "too_close_to_tell": 11}}, "screened hybrid against HSE06": {"on_each_member's_sign": {"agree": 11, "disagree": 0}, "on_each_pair's_order": {"agree": 46, "disagree": 0, "too_close_to_tell": 9}, "mean_difference": -0.00182, "mean_absolute_difference_as_percent_of_the_mean_size": 6.7, "mean_absolute_difference_in_changes_between_members_as_percent_of_their_mean_size": 14.4}, "r²SCAN+rVV10 against HSE06": {"on_each_member's_sign": {"agree": 9, "disagree": 0}, "on_each_pair's_order": {"agree": 28, "disagree": 0, "too_close_to_tell": 8}, "mean_difference": -0.0533, "mean_absolute_difference_as_percent_of_the_mean_size": 10.1, "mean_absolute_difference_in_changes_between_members_as_percent_of_their_mean_size": 23.9}, "rev-vdW-DF2 against HSE06": {"on_each_member's_sign": {"agree": 7, "disagree": 0}, "on_each_pair's_order": {"agree": 15, "disagree": 0, "too_close_to_tell": 6}, "mean_difference": -0.0457, "mean_absolute_difference_as_percent_of_the_mean_size": 12.1, "mean_absolute_difference_in_changes_between_members_as_percent_of_their_mean_size": 27.8}}}]}